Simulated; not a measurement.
{"formula": "Y2Co2Ge3", "space_group": "Cmcm", "property": "relaxed structure and formation energy", "method": {"name": "r²SCAN", "program": "dft", "known_error": "On magnetic metals in our tests, it missed measured formation enthalpies by 0.08 eV per atom and volumes by 2% on average. Its competing phases and elements may have used any of our builds. Put on one zero, their energies agreed within 0.13 meV per atom in nine of ten, but about one magnetic run in fifty ended in another state."}, "notes": ["A learned potential took the relaxation's first steps, and DFT finished it. No distortion of lower symmetry was looked for, except any that an order of spins or orbitals brings, so the crystal may be unstable against one.", "The hull is built from a list of measured and predicted phases of these elements, in the same method. Most of those were relaxed by a learned potential and then loosely by DFT, which in a few left the potential's cell as it was.", "In our tests the cohesive energies of 22 transition metals missed by 0.4 eV per atom on average, and a compound carries its elements' errors in proportion.", "The states at the Fermi level are averaged over about 0.1 eV.", "A label such as Y1 counts that element's sites, in the structure's order.", "The formation energy is relative to hcp Y (ferromagnetic in r²SCAN, unlike the real metal; the moments lower that metal by about 40 meV per Y atom), ferromagnetic fcc Co (lower in r²SCAN than its usual form) and diamond Ge.", "Our list of phases has no other structure of this formula, so none was compared.", "r²SCAN puts the magnetic metals Cr, Fe and Co too low in energy beside many of their compounds, so one that has been made can seem unstable, most of all where that element is among its competing phases. In our tests, the formation energies of CoSb, Co₂P, Zr₂Co, HfCo₂, FeGe, FeSi and Cr₃Si lay about 0.1 to 0.2 eV per atom above measured ones, but those of Pt's alloys with Cr or Fe (CrPt₃, FePt, FePt₃ and Fe₃Pt) lay about as far below.", "r²SCAN can give a metal moments that are too large, or that the real one lacks, and can choose the wrong order."], "caution": "Some of these results are doubtful; see the notes after them.", "values": {"formation_energy_eV_per_atom": -0.624, "energy_above_hull_meV_per_atom": 53, "cohesive_energy_eV_per_atom": 4.81, "band_gap_eV": 0.0, "states_at_fermi_level_per_eV_per_atom": 0.29, "unenhanced_sommerfeld_coefficient_mJ_per_K2_per_mol_of_atoms": 0.67, "density_g_per_cm3": 6.85, "volume_Å3_per_atom": 17.78, "magnetic_order": "antiferromagnetic", "kind_of_order_is_decided_in_this_method": true, "net_moment_μB_per_formula_unit": 0.0, "dimensions_of_bonding": 3, "is_polar": false, "nearest_neighbours_Å": {"Co–Co": 2.39, "Co–Ge": 2.44, "Y–Co": 2.88, "Y–Ge": 2.93}, "neighbours": {"Y1": "9 Ge (4 at 2.97, 1 at 3.10 and 4 at 3.21 Å), 4 Co at 3.52 Å and 5 Y (1 at 3.69, 2 at 3.79 and 2 at 3.85 Å)", "Y2": "6 Co (2 at 2.88 and 4 at 3.07 Å), 6 Ge (4 at 2.93 and 2 at 2.95 Å) and 1 Y at 3.69 Å [2 more Ge at 3.55 Å]", "Co": "1 Co at 2.39 Å, 4 Ge (1 at 2.44, 2 at 2.47 and 1 at 2.59 Å) and 3 Y (1 at 2.88 and 2 at 3.07 Å) [2 more Co at 3.03 Å]", "Ge1": "6 Co (4 at 2.47 and 2 at 2.59 Å) and 3 Y (2 at 2.95 and 1 at 3.10 Å) [2 more Y at 3.55 Å]", "Ge2": "1 Co at 2.44 Å, 2 Ge at 2.50 and 2.53 Å and 6 Y (2 at 2.93, 2 at 2.97 and 2 at 3.21 Å)"}, "lowest_mixture_of_other_formulas": [{"formula": "YCo2Ge2", "space_group": "I4/mmm", "share_of_atoms": 0.714, "formation_energy_eV_per_atom": -0.557, "structure_is_from": "the Materials Project"}, {"formula": "YGe", "space_group": "Cmcm", "share_of_atoms": 0.286, "formation_energy_eV_per_atom": -0.977, "structure_is_from": "the Materials Project"}], "energy_above_that_mixture_meV_per_atom": 53}, "structure": {"cell": {"a": 4.19, "b": 17.742, "c": 6.697}, "sites": [["Y", "4c", 0, 0.0503, 0.25], ["Y", "4c", 0, 0.8422, 0.25], ["Co", "8f", 0, 0.3056, 0.5712], ["Ge", "4c", 0, 0.2247, 0.25], ["Ge", "8f", 0, 0.4335, 0.0615]], "relaxed_in": "r²SCAN", "before_relaxation": {"source": "a calculated one from the Alexandria database", "space_group": "Cmcm", "cell": {"a": 4.101, "b": 17.64, "c": 6.814}, "sites": [["Y", "4c", 0, 0.0539, 0.25], ["Y", "4c", 0, 0.8396, 0.25], ["Co", "8f", 0, 0.3037, 0.558], ["Ge", "4c", 0, 0.2226, 0.25], ["Ge", "8f", 0, 0.4324, 0.0609]]}}, "notes_on_the_results": {"notes": ["In its magnetic order, a distortion shifts atoms by up to 0.02 Å, which is averaged out in the structure that is given.", "It has no gap, as the valence and conduction bands overlap, by at least 0.44 eV."]}, "run_times": {"relaxation_and_ground_state": ["The learned potential PET-OMat, first guess at the structure, which DFT may not use (14 atoms): 8 s on 4 vCPUs (AMD EPYC).", "r²SCAN single point, 4 runs (14 atoms): from 20 s (120 k-points, light settings) to 89 s (120 k-points, spin-polarised, light settings) on 4 vCPUs (Intel Xeon), summing to 3.5 min.", "r²SCAN single point, 17 runs (spin-polarised): from 8 s to 1.7 min (both of those: 14 atoms, 120 k-points, light settings) on 16 vCPUs, summing to 8.8 min.", "r²SCAN relaxation, 5 runs (spin-polarised): from 30 s (14 atoms, 162 k-points, 6 steps) to 84 s (28 atoms, 90 k-points, 9 steps) on 16 vCPUs (AMD EPYC), summing to 3.6 min.", "r²SCAN single point (14 atoms, 120 k-points, spin-polarised, light settings): 4.1 min on 4 vCPUs (Intel Xeon).", "r²SCAN single point with band energies, 3 runs (28 atoms, 200 k-points, spin-polarised): from 1.7 min (bands at 160 k-points) to 2.1 min (bands at 60 k-points) on 16 vCPUs, summing to 5.9 min.", "Together these used 5.4 vCPU-hours."]}}